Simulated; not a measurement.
{"material": "amorphous SiO₂/largely crystalline HfO₂ with an oxide layer of 50% B and 50% Sc, at 10.9×10¹⁴ cations/cm²", "family": "thinner and thicker dipole layers between amorphous silica and largely crystalline hafnia", "design": {"dopant": "Sc", "codopant": "B", "share": 50, "cations": 12}, "added_cations_1e14_per_cm2": {"B": 5.44, "Sc": 5.44}, "method": "Learned potentials made this structure. NEP89 quenched the two films, and PET-MAD relaxed them, and then, with every mass set to 25 u, melted the middle of the stack at 5000 K, held it at 3200 K for 4.5 ps, cooled it to 1400 K in 9 ps and then to 100 K, and relaxed it. r²SCAN at 500 eV (PAW, Γ point, dipole correction) then relaxed it for up to 12 steps, towards 0.12 eV/Å. Atoms tagged 0 stayed where the potentials put them, and those tagged 2 moved as one body. The undoped stacks' and crystalline oxides' values were calculated beforehand in the DFT code, with the same PAW files. A threshold shift is the vacuum step of a blank, which is the same stack with a layer of HfO₂, less this stack's. The blank's layer has as many cations as this one. What HSE06 adds to the blank is taken from a blank with eight. No cell was tested for whether bonds still join the silica to the hafnia.", "check_against_measurements": "At this dose the method failed its check. With La, Al and Y, mean shifts from the blank were 0.37 V off, where predicting no shift gives 0.29, though the three came out in the measured order. From the stack with no layer, which wasn't the check's zero, they were 0.20 V off. The measured values were interpolated or scaled from other doses, and the other elements and quantities are unchecked at this one. No measured shift was compared for B. Measured with Sc alone, in other stacks: −0.05 V for a whole film of its oxide, with fixed charge taken out (Adachi et al., ECS Transactions 11(4), 157, 2007).", "limits": "There is no silicon channel, gate metal or fixed charge, and the layer was put at the interface by hand. The potentials have no explicit long-range electrostatics. PET-MAD's energies favour large dipoles more than r²SCAN's do, so it probably exaggerates differences between layers. The slab's free faces can set its gap. The melt's height is fixed by an assumed volume for each oxide, which the added thickness mostly repeats.", "note": "This is one small glass. Its step scatters from glass to glass by 0.6 to 1.2 V, depending on the layer, so only the mean of many is a prediction. A state's shares are as the DFT code divides it among the atoms, and another division would give other shares.", "zero_of_the_shifts": "The blank only adds HfO₂ to HfO₂, which should shift nothing, yet its vacuum step lies 0.41 ± 0.05 V from that of the stack with no layer, for an unknown cause. So the zero of these shifts is unsure by about that much, and those from the blank were mostly more negative than the measured ones. This layer's mean shift is negative from the blank and positive from the stack with no layer, so the calculation doesn't show which way it moves a threshold.", "threshold_shift_of_all_cells_V": {"mean": -0.246, "standard_error": 0.081, "cells": 127, "mean_from_the_stack_with_no_layer": 0.161}, "r2SCAN": {"vacuum_step_hafnia_less_silica_eV": -1.118, "slab_gap_eV": 4.069, "highest_filled_state_shares": {"O": 0.94, "Si": 0.0, "Hf": 0.06, "Sc": 0.0, "B": 0.0}, "lowest_empty_state_shares": {"O": 0.23, "Si": 0.01, "Hf": 0.07, "Sc": 0.68, "B": 0.01}, "threshold_shift_V": -0.874, "largest_force_left_eV_per_angstrom": 0.091, "dopants": {"B": {"effective_coordination_number": 2.97, "oxygen_bond_angstrom": 1.37, "share_of_its_oxygens_on_Si": 0.35, "share_of_its_oxygens_on_Hf": 0.41}, "Sc": {"effective_coordination_number": 4.99, "oxygen_bond_angstrom": 2.088, "share_of_its_oxygens_on_Si": 0.26, "share_of_its_oxygens_on_Hf": 0.67}}, "Si_O_Si_bridges": 41, "oxygens_on_one_Si": 14, "O_O_bonds": 0}, "structure_from_the_learned_potentials": {"cell_angstrom": [10.5, 10.5, 30.0], "elements": "O O Si O Si Si Si O O O O Si O O O O O O O Si O Si O Si O Si Si O O Si O Si O O O O O Si O O Si O Si Si O O Si O O O O Si Si O O O Si O Si O O O O O O O O Si O Si Si O Hf O O Hf O Hf O O Hf O Hf O O O O O Hf Hf O O Hf O O O O Hf O O Hf O O O O O O O Hf Hf O O O O Hf O Hf O Hf Hf O O Hf Hf Hf O O Hf O O Hf O Hf O O O O Hf O Hf O O O O O Sc Sc O Sc O O O Sc B O O O O O B O O O B B O Sc O O Sc O B B O", "tags": "011100011011011010010101011011011011110001000101111110110001100010011101221111111222212112211211212112111122122121222221122211212222211122112121111111111111111111111111111111", "positions_angstrom": [[1.367, 3.552, 9.053], [10.348, 1.516, 13.334], [6.82, 4.934, 9.556], [5.038, 4.158, 12.489], [2.68, 0.043, 7.258], [1.785, 3.06, 7.557], [7.221, 2.867, 5.942], [6.415, 8.698, 13.944], [8.937, 8.558, 10.684], [1.906, 1.447, 7.49], [6.495, 8.367, 11.282], [6.666, 7.667, 12.729], [5.672, 4.278, 8.645], [0.053, 10.155, 11.714], [5.544, 6.546, 12.981], [3.459, 10.0, 8.604], [3.997, 7.182, 17.027], [0.466, 3.497, 6.632], [2.461, 7.602, 8.584], [3.35, 5.778, 16.544], [6.526, 1.433, 5.541], [2.696, 7.656, 11.767], [8.234, 2.994, 7.294], [7.545, 9.421, 10.612], [9.153, 5.465, 6.564], [4.892, 5.63, 11.831], [6.613, 1.139, 12.741], [6.089, 9.77, 6.775], [7.381, 0.176, 11.641], [0.484, 0.508, 14.431], [8.081, 5.749, 8.883], [0.025, 8.845, 10.818], [1.187, 4.428, 11.665], [5.876, 3.805, 6.155], [2.953, 8.242, 13.255], [1.086, 7.732, 11.402], [5.878, 5.811, 10.558], [1.801, 3.31, 10.618], [10.291, 7.312, 7.877], [7.688, 7.738, 7.352], [4.943, 3.433, 7.466], [1.339, 1.835, 11.094], [8.811, 6.591, 7.685], [9.366, 3.856, 6.412], [3.839, 0.305, 6.11], [3.611, 8.519, 10.738], [5.399, 0.698, 6.507], [3.412, 3.193, 10.82], [9.255, 4.26, 12.269], [7.492, 3.736, 10.38], [0.705, 4.048, 14.317], [0.17, 4.659, 12.926], [8.356, 3.131, 11.564], [5.242, 8.067, 8.565], [5.136, 1.494, 12.118], [10.191, 6.138, 13.612], [3.756, 8.474, 9.136], [8.5, 3.417, 5.022], [6.584, 8.789, 7.942], [3.205, 2.634, 13.487], [2.102, 5.516, 17.561], [1.533, 9.385, 6.962], [3.312, 3.668, 7.255], [7.314, 9.8, 8.991], [6.587, 0.728, 14.291], [0.505, 9.265, 9.354], [5.182, 1.82, 7.697], [0.003, 1.24, 11.739], [7.433, 2.54, 12.73], [4.176, 2.793, 12.22], [1.046, 8.33, 8.14], [3.351, 6.155, 11.646], [8.455, 9.588, 23.443], [4.957, 0.523, 24.97], [9.975, 4.966, 16.978], [3.3, 2.587, 20.908], [8.489, 7.809, 17.168], [2.128, 5.26, 19.589], [8.462, 9.49, 21.243], [3.346, 3.654, 19.184], [10.324, 3.007, 20.805], [10.202, 5.456, 23.162], [1.45, 4.336, 23.447], [3.205, 0.2, 23.159], [3.203, 5.447, 23.152], [9.973, 1.419, 19.658], [10.205, 0.205, 23.151], [0.175, 4.273, 19.168], [2.688, 8.754, 17.076], [6.704, 6.923, 24.544], [1.452, 0.522, 24.972], [2.51, 5.66, 15.142], [6.588, 7.478, 17.63], [1.45, 2.964, 24.921], [8.388, 0.25, 17.302], [1.442, 1.728, 21.125], [4.949, 2.965, 24.925], [9.79, 9.212, 17.002], [3.202, 2.921, 22.965], [3.242, 9.047, 19.002], [6.892, 7.965, 20.783], [8.452, 5.775, 24.978], [5.023, 1.511, 21.208], [1.198, 7.02, 20.237], [3.635, 6.33, 20.284], [1.555, 4.215, 21.297], [10.203, 8.178, 22.964], [6.703, 8.177, 22.961], [5.132, 0.165, 19.673], [10.204, 6.926, 24.55], [4.954, 5.774, 24.966], [6.947, 1.285, 19.828], [10.205, 2.929, 22.964], [8.481, 3.929, 18.539], [3.205, 6.92, 24.54], [3.204, 8.173, 22.956], [10.205, 1.672, 24.545], [6.705, 0.204, 23.154], [6.705, 1.67, 24.549], [6.706, 0.799, 16.282], [8.439, 3.718, 21.32], [8.455, 0.522, 24.971], [1.454, 9.587, 23.443], [3.204, 1.67, 24.549], [10.135, 8.122, 20.807], [4.942, 9.126, 21.181], [8.453, 8.217, 24.917], [3.078, 8.082, 20.778], [4.953, 8.215, 24.914], [8.456, 2.964, 24.919], [4.953, 4.332, 23.446], [6.705, 5.452, 23.155], [8.454, 4.339, 23.449], [6.729, 9.213, 19.113], [3.258, 9.388, 15.311], [8.608, 6.93, 20.763], [1.456, 8.216, 24.916], [4.955, 9.586, 23.443], [3.272, 1.014, 19.547], [6.549, 2.986, 20.869], [1.456, 5.774, 24.973], [1.428, 9.402, 21.27], [6.699, 2.925, 22.968], [6.216, 6.758, 19.433], [9.988, 10.007, 15.164], [1.35, 0.322, 19.711], [0.543, 5.916, 15.716], [1.138, 1.579, 15.51], [6.488, 4.784, 15.511], [1.709, 10.201, 13.736], [4.383, 4.531, 16.342], [0.941, 7.92, 16.583], [4.652, 2.901, 17.679], [9.722, 4.43, 18.172], [6.997, 5.365, 17.351], [5.264, 0.895, 17.708], [4.923, 4.028, 21.4], [1.592, 0.159, 17.388], [6.158, 6.964, 15.604], [8.731, 6.139, 13.678], [10.191, 9.3, 19.055], [6.18, 3.766, 18.932], [6.134, 9.176, 16.271], [7.217, 4.366, 18.271], [6.19, 8.28, 15.216], [8.111, 5.321, 14.526], [2.459, 3.41, 15.028], [8.161, 7.057, 12.856], [6.36, 2.818, 16.236], [8.451, 0.134, 19.428], [2.896, 2.197, 16.759], [1.914, 1.269, 16.628], [2.648, 9.282, 14.096], [9.307, 1.974, 10.95]]}, "structure_after_r2SCAN": {"cell_angstrom": [10.5, 10.5, 30.0], "elements": "O O Si O Si Si Si O O O O Si O O O O O O O Si O Si O Si O Si Si O O Si O Si O O O O O Si O O Si O Si Si O O Si O O O O Si Si O O O Si O Si O O O O O O O O Si O Si Si O Hf O O Hf O Hf O O Hf O Hf O O O O O Hf Hf O O Hf O O O O Hf O O Hf O O O O O O O Hf Hf O O O O Hf O Hf O Hf Hf O O Hf Hf Hf O O Hf O O Hf O Hf O O O O Hf O Hf O O O O O Sc Sc O Sc O O O Sc B O O O O O B O O O B B O Sc O O Sc O B B O", "tags": "011100011011011010010101011011011011110001000101111110110001100010011101221111111222212112211211212112111122122121222221122211212222211122112121111111111111111111111111111111", "positions_angstrom": [[1.367, 3.552, 9.053], [10.484, 1.62, 13.244], [6.823, 4.938, 9.55], [5.094, 4.157, 12.44], [2.68, 0.043, 7.258], [1.785, 3.06, 7.557], [7.221, 2.867, 5.942], [6.266, 8.799, 13.89], [8.975, 8.528, 10.655], [1.906, 1.447, 7.49], [6.538, 8.371, 11.283], [6.722, 7.74, 12.764], [5.672, 4.278, 8.645], [0.033, 10.177, 11.705], [5.737, 6.483, 12.995], [3.459, 10.0, 8.604], [4.126, 7.252, 16.811], [0.466, 3.497, 6.632], [2.461, 7.602, 8.584], [3.533, 5.842, 16.323], [6.526, 1.433, 5.541], [2.765, 7.704, 11.797], [8.234, 2.994, 7.294], [7.592, 9.41, 10.6], [9.153, 5.465, 6.564], [4.972, 5.653, 11.848], [6.736, 1.168, 12.696], [6.089, 9.77, 6.775], [7.485, 0.181, 11.608], [0.686, 0.619, 14.306], [8.081, 5.749, 8.883], [0.054, 8.849, 10.831], [1.295, 4.392, 11.655], [5.876, 3.805, 6.155], [3.063, 8.326, 13.258], [1.156, 7.779, 11.424], [5.893, 5.841, 10.53], [1.876, 3.282, 10.59], [10.291, 7.312, 7.877], [7.688, 7.738, 7.352], [4.943, 3.433, 7.466], [1.429, 1.781, 10.996], [8.811, 6.591, 7.685], [9.366, 3.856, 6.412], [3.839, 0.305, 6.11], [3.65, 8.545, 10.731], [5.399, 0.698, 6.507], [3.494, 3.162, 10.736], [9.352, 4.325, 12.174], [7.509, 3.747, 10.366], [0.783, 4.13, 14.296], [0.251, 4.698, 12.889], [8.45, 3.175, 11.509], [5.242, 8.067, 8.565], [5.255, 1.515, 12.082], [10.321, 6.226, 13.494], [3.756, 8.474, 9.136], [8.5, 3.417, 5.022], [6.584, 8.789, 7.942], [3.247, 2.633, 13.38], [2.291, 5.502, 17.332], [1.533, 9.385, 6.962], [3.312, 3.668, 7.255], [7.314, 9.8, 8.991], [6.763, 0.758, 14.242], [0.505, 9.265, 9.354], [5.182, 1.82, 7.697], [0.072, 1.265, 11.663], [7.564, 2.562, 12.69], [4.257, 2.789, 12.148], [1.046, 8.33, 8.14], [3.437, 6.209, 11.718], [8.755, 9.67, 23.306], [5.257, 0.605, 24.833], [10.132, 5.144, 16.897], [3.58, 2.699, 20.773], [8.833, 7.904, 17.027], [2.376, 5.356, 19.409], [8.77, 9.58, 21.115], [3.595, 3.752, 19.03], [10.597, 3.126, 20.679], [10.502, 5.537, 23.024], [1.75, 4.418, 23.31], [3.505, 0.282, 23.021], [3.503, 5.529, 23.015], [10.239, 1.54, 19.548], [10.505, 0.287, 23.013], [0.41, 4.389, 19.036], [2.992, 8.898, 16.951], [7.005, 7.005, 24.406], [1.753, 0.604, 24.834], [2.691, 5.718, 14.929], [6.952, 7.571, 17.533], [1.75, 3.046, 24.784], [8.658, 0.341, 17.174], [1.715, 1.852, 21.016], [5.25, 3.047, 24.788], [10.103, 9.336, 16.889], [3.502, 3.003, 22.828], [3.656, 9.14, 18.858], [7.201, 8.054, 20.663], [8.752, 5.857, 24.84], [5.295, 1.615, 21.065], [1.495, 7.155, 20.005], [3.896, 6.41, 20.107], [1.846, 4.343, 21.138], [10.503, 8.26, 22.827], [7.004, 8.258, 22.823], [5.385, 0.244, 19.557], [10.504, 7.007, 24.412], [5.254, 5.856, 24.829], [7.226, 1.365, 19.716], [10.505, 3.011, 22.826], [8.71, 3.985, 18.424], [3.505, 7.002, 24.403], [3.504, 8.255, 22.819], [10.506, 1.754, 24.408], [7.006, 0.286, 23.016], [7.005, 1.752, 24.411], [6.952, 0.891, 16.213], [8.723, 3.824, 21.191], [8.755, 0.604, 24.834], [1.754, 9.669, 23.305], [3.504, 1.752, 24.412], [10.441, 8.225, 20.67], [5.246, 9.212, 21.06], [8.754, 8.299, 24.78], [3.384, 8.165, 20.624], [5.253, 8.297, 24.777], [8.756, 3.046, 24.782], [5.254, 4.414, 23.309], [7.005, 5.533, 23.018], [8.754, 4.421, 23.312], [7.05, 9.297, 18.991], [3.476, 9.629, 15.199], [8.924, 7.034, 20.596], [1.756, 8.297, 24.778], [5.255, 9.668, 23.305], [3.528, 1.107, 19.436], [6.836, 3.08, 20.726], [1.756, 5.856, 24.835], [1.738, 9.494, 21.129], [6.999, 3.007, 22.831], [6.514, 6.848, 19.32], [10.248, 10.051, 15.02], [1.593, 0.453, 19.617], [0.765, 6.046, 15.67], [1.29, 1.67, 15.43], [6.673, 4.86, 15.403], [1.936, 10.382, 13.576], [4.589, 4.611, 16.162], [1.25, 8.034, 16.501], [4.864, 2.992, 17.54], [9.93, 4.544, 18.07], [7.243, 5.438, 17.23], [5.503, 1.005, 17.611], [5.216, 4.126, 21.255], [1.792, 0.26, 17.301], [6.385, 7.072, 15.553], [8.88, 6.279, 13.644], [10.475, 9.426, 18.941], [6.406, 3.82, 18.78], [6.314, 9.269, 16.25], [7.447, 4.424, 18.133], [6.271, 8.388, 15.185], [8.278, 5.374, 14.409], [2.569, 3.478, 14.923], [8.272, 7.315, 12.998], [6.59, 2.904, 16.127], [8.726, 0.232, 19.31], [3.094, 2.274, 16.632], [2.104, 1.358, 16.524], [2.842, 9.456, 14.005], [9.398, 2.03, 10.868]]}, "run_times": ["melt and quench of 2 cells with the learned potential PET-MAD, 64 runs (174 atoms): 3,039 to 5,379 s each on 4 vCPUs (AMD EPYC).", "r²SCAN relaxation, 127 runs (174 atoms): 98 to 826 s each on 16 vCPUs (AMD EPYC, Intel Xeon).", "HSE06 single point, 4 runs (174 atoms): 584 to 919 s each on 16 vCPUs (AMD EPYC, Intel Xeon)."]}